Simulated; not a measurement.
{"title": "On HfF₄(100), one Hf atom takes 3 acnac in exchange for the surface's halide", "sort": "ligand exchange", "process": "A model of a step in thermal atomic layer etching. Materials and reagents are varied systematically, so this pair needn't be a known or workable etch.", "surface": "HfF₄(100). The reacting atom is one of the top Hf atoms, chosen for its low coordination. It starts with 6 F as neighbours, of which 1 F is terminal.", "notation": "Each energy is that of its equation's right side less the left, so it's negative where energy is released. What isn't in square brackets is a gas. acnac is 4-iminopent-2-en-2-olate.", "series": [{"series": "On fluorides and fluorinated surfaces, a metal atom takes 3 acnac in exchange for the surface's halide", "what_changes": "the surface", "here": "HfF₄(100)"}, {"series": "On HfF₄(100), one Hf atom takes 3 of an anionic ligand in exchange for the surface's halide", "what_changes": "the ligand", "here": "acnac"}, {"series": "On HfF₄(100), one Hf atom takes one acnac after another", "what_changes": "their number", "here": 3}], "method": {"slab": "The slab was cut from the crystal, at r²SCAN+rVV10's lattice, as a stoichiometric and nonpolar one whose ending the learned potential PET-MAD chose. Both its sides were relaxed in r²SCAN+rVV10 before its lowest atoms were held. For this record DFT relaxed all but the 54 held atoms of the slab's 160 (Hf₃₂F₁₂₈), in a periodic cell of 12.51 by 12.51 Å at 104° (1.52 nm²) that is 32.5 Å high.", "dft": "Plane-wave PAW DFT in our DFT code, with a cutoff of 570 eV (around which the plane waves fade out), the Γ point alone, Gaussian smearing of 0.02 eV and a dipole correction. Each gas is one molecule in a box, at the same cutoff. Structures were converged on r²SCAN+rVV10's own forces, to 0.03 eV/Å unless a doubt says otherwise, by our optimiser, in which a learned potential only chooses the next point. Each energy is then a single point with a search for lower electronic states, magnetic ones included. The values in HSE06-D3(BJ), rev-vdW-DF2, RPBE and ωB97M-V are such single points on r²SCAN+rVV10's structures, and not those methods' own minima or saddles. RPBE has no dispersion term, so can put a state that dispersion binds, as it does a large adsorbed molecule, far too high.", "search": "Each changed surface was searched with the potential PET-MAD-S 1.6, learned from r²SCAN without spin, with D3(BJ) added, in 432 to 528 relaxations from random starts, short hot dynamics, ligands placed anew and hops of anions. Only forms in which every ligand is whole and bonded to the reacting atom, and no other metal atom has moved by over 1.6 Å, were counted. Those counts include a deeper search, from new starts and with more moves of anions, for the surface with 2 acnac on its Hf atom and 2 F fewer, the surface with 3 acnac on its Hf atom and 3 F fewer and the surface without its Hf atom and 4 F. For the surface with 2 acnac on its Hf atom and 2 F fewer, DFT also relaxed a form that was found from another start, or on the matching slab of Zr. For the surface with 3 acnac on its Hf atom and 3 F fewer, DFT also relaxed a form that was found from another start, or on the matching slab of Zr. The vacancy was also searched without the limit on moves, which gained 0.1 eV at most. More starts were then made from these states' forms and their relatives' (with other ligands, or more or fewer, on this slab or a like one), and most were first relaxed and ranked with a second learned potential. Such a start led DFT to the given form of [the surface with 2 acnac on its Hf atom and 2 F fewer] and [the surface with 3 acnac on its Hf atom and 3 F fewer]. This record's counts and times leave out that ranking, and the starts that weren't kept. Molecules' shapes and spins were searched with the learned potential OrbMol-v2. DFT relaxed the lowest one or few of each, and its own lowest is given. A lower form may exist.", "crystal": "The bulk crystal is HfF₄ in the space group C2/c, relaxed in r²SCAN+rVV10, with a 3×3×4 mesh of k-points."}, "known_errors": ["This sort missed our check against the temperatures at which chlorosilanes and TiCl₄ begin to etch fluoride powders, which tests only an order. Over 17 cases, the energy of an atom's whole removal from one flat face in r²SCAN+rVV10 put 28 of 38 like pairs (74%) in the measured order, where the mark was 75% and chance gives 50%. Those cases rest on seven slabs, and no other ligand or sort of surface was tested.", "A search with twice the effort and another seed led DFT to a form of one of the changed surfaces over 0.1 eV lower in 11 of 46 repeated cases (by up to 1.33 eV). Those repeats were made without any deeper search. On halides, slabs with 1.5 to 2.1 times the atoms changed 12 cases' energies by 0.076 eV on average (2.1% of their mean size), and by at most 0.22. VASP, on the same structures and where it found the same total moments, changed 26 cases' energies by 0.035 eV on average (1.3% of their mean size), and by at most 0.18. A finer k-mesh changed 24 cases' energies by 0.007 eV on average (0.2% of their mean size), and by at most 0.08.", "With two or more ligands on the atom, one search alone can miss a far lower form. ", "Molecules and crystals passed our check of the changes between like cases, against measured or tabulated enthalpies, which include the vibrations that these energies lack. r²SCAN+rVV10's mean errors, with their shares of the enthalpies' mean size, were 0.17 eV (5%) for 19 sublimations of halides, 0.10 eV (9%) for 13 gaseous dimers and adducts, 0.31 eV (33%) for 9 gas reactions that each exchange two to four F for Cl (half of it from InF₃ alone) and 0.33 eV (35%) for 4 reactions that form gaseous acetylacetonates. In the first two groups its values mostly lie above the enthalpies. On r²SCAN+rVV10's structures the four shares were 4, 8, 50 and 52% in HSE06-D3(BJ); 11, 10, 39 and 46% in rev-vdW-DF2; 43, 42, 41 and 53% in RPBE; 4, 5, 35 and 24% in ωB97M-V.", "Energies are electronic ones, extrapolated to no smearing, with no zero-point, thermal or entropy terms and no spin–orbit coupling. They hold for this slab and coverage, and the slab's size wasn't varied for this case.", "These are differences between minima. No barrier was calculated, nor any decomposition of the ligands, and each gas is the one written molecule, though some would condense or form larger ones."], "doubts": ["Some of these results are doubtful; see the notes after them."], "values": [{"quantity": "energy to take up the last ligand from its acid", "definition": "[the surface with 2 acnac on its Hf atom and 2 F fewer] + Hacnac → [the surface with 3 acnac on its Hf atom and 3 F fewer] + HF", "eV": {"r²SCAN+rVV10": 0.41, "HSE06-D3(BJ)": 0.34, "rev-vdW-DF2": 0.27, "RPBE": 0.92, "ωB97M-V": 0.3}, "agreement": "The 4 methods with dispersion agree on the sign, and span 0.14 eV, or 34% of r²SCAN+rVV10's value. RPBE, without dispersion, has the same sign as r²SCAN+rVV10."}, {"quantity": "energy for the atom to leave with its ligands", "definition": "[the surface with 3 acnac on its Hf atom and 3 F fewer] → [the surface without its Hf atom and 4 F] + HfF(acnac)₃", "eV": {"r²SCAN+rVV10": 4.54, "HSE06-D3(BJ)": 4.15, "rev-vdW-DF2": 3.51, "RPBE": -0.37, "ωB97M-V": 4.72}, "agreement": "The 4 methods with dispersion agree on the sign, and span 1.21 eV, or 27% of r²SCAN+rVV10's value. RPBE, without dispersion, has the opposite sign to r²SCAN+rVV10."}, {"quantity": "energy for the atom to leave as its plain halide", "definition": "[the starting surface] → [the surface without its Hf atom and 4 F] + HfF₄", "eV": {"r²SCAN+rVV10": 3.65, "HSE06-D3(BJ)": 3.23, "rev-vdW-DF2": 2.69, "RPBE": 0.81, "ωB97M-V": 3.69}, "agreement": "The 4 methods with dispersion agree on the sign, and span 1.00 eV, or 27% of r²SCAN+rVV10's value. RPBE, without dispersion, has the same sign as r²SCAN+rVV10."}, {"quantity": "energy of the whole removal from this site", "definition": "[the starting surface] + 3 Hacnac → [the surface without its Hf atom and 4 F] + HfF(acnac)₃ + 3 HF", "eV": {"r²SCAN+rVV10": 3.91, "HSE06-D3(BJ)": 3.48, "rev-vdW-DF2": 3.21, "RPBE": 2.32, "ωB97M-V": 3.73}, "agreement": "The 4 methods with dispersion agree on the sign, and span 0.70 eV, or 18% of r²SCAN+rVV10's value. RPBE, without dispersion, has the same sign as r²SCAN+rVV10."}, {"quantity": "energy of the whole removal from the bulk crystal", "definition": "[one Hf atom's share of the bulk crystal] + 3 Hacnac → HfF(acnac)₃ + 3 HF", "eV": {"r²SCAN+rVV10": 2.99, "HSE06-D3(BJ)": 2.64, "rev-vdW-DF2": 2.49, "RPBE": 2.0, "ωB97M-V": 2.82}, "agreement": "The 4 methods with dispersion agree on the sign, and span 0.50 eV, or 17% of r²SCAN+rVV10's value. RPBE, without dispersion, has the same sign as r²SCAN+rVV10."}], "notes": ["In the search for the surface with 2 acnac on its Hf atom and 2 F fewer, the learned potential met a form 0.38 eV below the given one, in which a ligand was no longer bonded to the reacting atom, and which DFT didn't calculate. That form was passed over, so the state may be metastable.", "In the search for the surface with 3 acnac on its Hf atom and 3 F fewer, the learned potential met a form 0.47 eV below the given one, in which a ligand was no longer bonded to the reacting atom, and which DFT didn't calculate. That form was passed over, so the state may be metastable.", "With 3 acnac, the Hf atom has moved 2.5 Å from its site, and is already partly removed."], "states": {"about": "All of these are r²SCAN+rVV10's, unless a key names another method. An atom's number is its place in the cell, and a bonded neighbour is any atom within about 1.3 times the sum of the covalent radii. A slab's gap and edges are those of the whole thin slab at its k-points, surface states and underside included, so they aren't the material's own. Where a molecule has no bound empty level, its LUMO is a state of its box. The dipole is the whole cell's, and is positive where its positive end is on top. Numbers differ from state to state. Positions are those of the reacting atom, its ligands and their bonded neighbours, or of the atoms around a vacancy, with the vacuum along +z.", "each": [{"state": "the starting surface", "formula": "Hf₃₂F₁₂₈", "bonded_neighbours_Å": {"Hf30": "F148 1.87, F128 2.01, F134 2.02, F117 2.02, F139 2.04, F109 2.11"}, "bonds_that_tie_it_to_the_surface_Å": {"Hf30": [2.01, 2.02, 2.02, 2.04, 2.11]}, "bader_charges_e": {"Hf30": 2.91}, "gap_eV": {"r²SCAN+rVV10": 6.05, "HSE06-D3(BJ)": 7.61}, "band_edges_from_the_vacuum_eV": {"r²SCAN+rVV10": {"highest_filled": -10.83, "lowest_empty": -4.78}, "HSE06-D3(BJ)": {"highest_filled": -11.99, "lowest_empty": -4.38}}, "dipole_e_Å": 0.0, "positions_Å": "Hf30 4.20 6.51 17.83; F109 5.38 6.00 16.17; F117 4.10 4.52 18.15; F128 5.95 7.34 18.35; F134 3.69 8.34 17.14; F139 2.76 6.08 16.46; F148 3.32 6.80 19.46"}, {"state": "the surface with 2 acnac on its Hf atom and 2 F fewer", "formula": "Hf₃₂C₁₀H₁₆N₂O₂F₁₂₆", "other_starts_relaxed_by_dft_lie_higher_by_eV": [0.13, 0.34, 0.39, 0.4, 0.41], "bonded_neighbours_Å": {"Hf30": "O174 1.98, O159 2.06, F109 2.06, F128 2.07, F134 2.08, F117 2.09, F139 2.13"}, "bonds_that_tie_it_to_the_surface_Å": {"Hf30": [2.06, 2.07, 2.08, 2.09, 2.13]}, "ligands'_bonds_to_metal_atoms_Å": ["acnac: O159–Hf30 2.06, N165–Hf21 2.18", "acnac: O174–Hf30 1.98, N180–Hf24 2.23"], "rise_from_its_starting_place_Å": -0.05, "bader_charges_e": {"Hf30": 2.89, "O159": -1.27, "N165": -1.35, "O174": -1.28, "N180": -1.31, "sum over the ligands": -1.06}, "gap_eV": {"r²SCAN+rVV10": 3.16, "HSE06-D3(BJ)": 4.03}, "dipole_e_Å": 1.49}, {"state": "the surface with 3 acnac on its Hf atom and 3 F fewer", "formula": "Hf₃₂C₁₅H₂₄N₃O₃F₁₂₅", "other_starts_relaxed_by_dft_lie_higher_by_eV": [0.99, 1.06, 1.07, 1.08, 1.1], "bonded_neighbours_Å": {"Hf30": "O158 2.03, O173 2.07, O188 2.23, F133 2.13, F127 2.17, N179 2.16, N164 2.18"}, "bonds_that_tie_it_to_the_surface_Å": {"Hf30": [2.13, 2.17]}, "ligands'_bonds_to_metal_atoms_Å": ["acnac: O158–Hf30 2.03, N164–Hf30 2.18", "acnac: O173–Hf30 2.07, N179–Hf30 2.16", "acnac: O188–Hf29 2.18, O188–Hf30 2.23, N194–Hf29 2.22"], "rise_from_its_starting_place_Å": 1.73, "bader_charges_e": {"Hf30": 2.74, "O158": -1.25, "N164": -1.33, "O173": -1.25, "N179": -1.34, "O188": -1.28, "N194": -1.32, "sum over the ligands": -1.57}, "gap_eV": {"r²SCAN+rVV10": 3.19, "HSE06-D3(BJ)": 4.03}, "band_edges_from_the_vacuum_eV": {"r²SCAN+rVV10": {"highest_filled": -5.49, "lowest_empty": -2.3}, "HSE06-D3(BJ)": {"highest_filled": -5.95, "lowest_empty": -1.92}}, "dipole_e_Å": 2.09, "positions_Å": "Hf29 2.55 10.26 17.10; Hf30 4.07 8.33 19.56; F127 5.91 8.66 18.46; F133 3.48 8.47 17.52; O158 2.87 8.89 21.09; C159 2.01 8.29 21.87; C160 1.85 8.90 23.22; C161 1.30 7.18 21.46; C162 1.43 6.62 20.17; C163 0.44 5.57 19.78; N164 2.35 7.01 19.32; H165 1.03 8.46 23.78; H166 2.78 8.76 23.78; H167 1.71 9.98 23.12; H168 0.56 6.77 22.13; H169 -0.58 5.90 19.97; H170 0.55 5.29 18.74; H171 0.61 4.67 20.39; H172 2.30 6.53 18.42; O173 5.44 8.86 21.02; C174 6.54 8.36 21.48; C175 7.42 9.31 22.21; C176 6.88 7.03 21.30; C177 6.11 6.10 20.58; C178 6.61 4.70 20.51; N179 4.99 6.41 19.95; H180 8.26 8.81 22.69; H181 6.83 9.85 22.96; H182 7.80 10.06 21.51; H183 7.81 6.69 21.72; H184 5.83 4.00 20.22; H185 7.05 4.38 21.46; H186 7.40 4.65 19.76; H187 4.54 5.60 19.55; O188 3.81 10.44 18.87; C189 3.80 11.46 19.75; C190 5.13 12.01 20.08; C191 2.63 11.90 20.29; C192 1.37 11.33 19.94; C193 0.24 11.40 20.91; N194 1.19 10.72 18.80; H195 5.08 12.82 20.80; H196 5.79 11.22 20.45; H197 5.59 12.39 19.16; H198 2.66 12.67 21.04; H199 -0.70 11.59 20.40; H200 0.16 10.43 21.40; H201 0.41 12.16 21.67; H202 0.25 10.35 18.73"}, {"state": "Hacnac", "formula": "C₅H₉NO", "bonded_neighbours_Å": {"H1": "N8 1.02"}, "bader_charges_e": {"H1": 0.51, "O2": -1.21, "N8": -1.28}}, {"state": "HF", "formula": "HF", "bonded_neighbours_Å": {"H1": "F2 0.92"}, "bader_charges_e": {"H1": 0.72, "F2": -0.72}}, {"state": "the surface without its Hf atom and 4 F", "formula": "Hf₃₁F₁₂₄", "other_starts_relaxed_by_dft_lie_higher_by_eV": [0.05, 0.13, 0.31], "bonded_neighbours_Å": {"F136": "Hf30 1.91", "F115": "Hf24 1.88", "Hf21": "F126 1.88, F138 1.89, F108 2.01, F109 2.11, F125 2.13, F112 2.14", "Hf24": "F115 1.88, F140 1.89, F141 2.03, F116 2.07, F121 2.11, F130 2.13", "Hf29": "F143 1.86, F129 2.03, F123 2.05, F128 2.06, F127 2.06, F137 2.08", "Hf22": "F52 2.02, F50 2.03, F112 2.04, F53 2.04, F45 2.08, F118 2.08, F111 2.09", "F126": "Hf21 1.88", "Hf25": "F139 1.88, F131 1.91, F122 2.13, F141 2.14, F117 2.15, F114 2.16, F108 2.20"}, "gap_eV": {"r²SCAN+rVV10": 5.8, "HSE06-D3(BJ)": 7.39}, "dipole_e_Å": -0.1, "positions_Å": "Hf21 -1.84 -3.47 17.81; Hf22 -2.16 -6.42 15.01; Hf24 2.93 2.53 17.92; Hf25 -0.41 0.39 17.89; Hf29 2.57 10.26 16.90; F115 2.97 4.06 19.01; F126 -1.27 -4.56 19.22; F136 2.88 6.15 16.21"}, {"state": "HfF(acnac)₃", "formula": "HfC₁₅H₂₄N₃O₃F", "other_starts_relaxed_by_dft_lie_higher_by_eV": [0.04], "bonded_neighbours_Å": {"Hf1": "F2 1.94, O3 2.12, O33 2.13, O18 2.14, N24 2.24, N39 2.25, N9 2.28"}, "bader_charges_e": {"Hf1": 2.74, "F2": -0.74, "O3": -1.27, "N9": -1.28, "O18": -1.26, "N24": -1.3, "O33": -1.27, "N39": -1.29}, "homo_lumo_gap_eV": {"r²SCAN+rVV10": 3.35, "HSE06-D3(BJ)": 4.14}, "positions_Å": "Hf1 9.73 10.64 10.94; F2 8.13 9.92 10.11; O3 10.88 11.41 12.54; C4 10.69 11.90 13.71; C5 11.89 12.52 14.36; C6 9.47 11.87 14.37; C7 8.31 11.23 13.87; C8 7.13 11.13 14.81; N9 8.24 10.73 12.67; H10 12.68 11.76 14.43; H11 12.28 13.32 13.72; H12 11.68 12.92 15.35; H13 9.43 12.29 15.37; H14 7.39 10.52 15.67; H15 6.86 12.12 15.19; H16 6.27 10.69 14.32; H17 7.36 10.27 12.47; O18 9.90 8.72 11.88; C19 10.86 8.02 12.34; C20 10.48 6.97 13.34; C21 12.18 8.16 11.93; C22 12.56 9.01 10.87; C23 13.95 8.86 10.33; N24 11.73 9.87 10.32; H25 9.75 6.29 12.89; H26 11.34 6.40 13.69; H27 9.99 7.45 14.19; H28 12.93 7.50 12.35; H29 14.04 7.93 9.77; H30 14.21 9.69 9.67; H31 14.67 8.82 11.14; H32 12.13 10.35 9.52; O33 10.16 11.41 9.00; C34 9.67 12.32 8.23; C35 9.98 12.15 6.78; C36 8.94 13.40 8.68; C37 8.69 13.63 10.05; C38 8.02 14.93 10.41; N39 9.01 12.78 10.99; H40 11.07 12.11 6.64; H41 9.58 11.19 6.43; H42 9.57 12.95 6.17; H43 8.60 14.13 7.96; H44 8.61 15.78 10.05; H45 7.04 15.00 9.93; H46 7.89 15.03 11.49; H47 8.78 13.12 11.91"}, {"state": "HfF₄", "formula": "HfF₄", "bonded_neighbours_Å": {"Hf1": "F5 1.89, F2 1.89, F4 1.89, F3 1.89"}, "bader_charges_e": {"Hf1": 2.78, "F5": -0.69}}]}, "notes_on_the_results": {"doubts": ["In the surface with 2 acnac on its Hf atom and 2 F fewer the ligands come within 2.8 Å of their periodic images, so its energy is that of a crowded layer."]}, "run_times": ["r²SCAN+rVV10 relaxation in our DFT code, with the learned potential PET-MAD choosing the steps, 21 runs (155 to 202 atoms): 59 to 686 s each on 16 vCPUs (AMD EPYC, AMD EPYC 9755, Intel Xeon).", "r²SCAN+rVV10 single point in our DFT code, with a search for lower electronic states, 21 runs (155 to 202 atoms): 144 to 2,432 s each on 16 vCPUs (AMD EPYC, AMD EPYC 9755, Intel Xeon, Intel Xeon 6975P-C).", "search for low forms with the learned potential PET-MAD and D3(BJ), 7 runs (155 to 202 atoms): 2,223 to 7,672 s each on 16 vCPUs (AMD EPYC, Intel Xeon).", "search for low forms with the learned potential PET-MAD and D3(BJ), 3 runs (155 to 160 atoms): 2,916 to 3,122 s each on 32 vCPUs (AMD EPYC).", "rev-vdW-DF2 single point in our DFT code, with a search for lower electronic states, 5 runs (155 to 202 atoms): 68 to 296 s each on 16 vCPUs (AMD EPYC, AMD EPYC 9755).", "RPBE single point in our DFT code, with a search for lower electronic states, 5 runs (155 to 202 atoms): 55 to 227 s each on 16 vCPUs (AMD EPYC, AMD EPYC 9755).", "HSE06-D3(BJ) single point in our DFT code, with a search for lower electronic states, 2 runs (155 to 160 atoms): 26 to 29 s each on one H200.", "ωB97M-V single point in our DFT code, with a search for lower electronic states, 2 runs (155 to 160 atoms): 72 to 75 s each on one H200.", "HSE06-D3(BJ) single point in our DFT code, with a search for lower electronic states, 3 runs (155 to 202 atoms): 26 to 35 s each on one H100.", "ωB97M-V single point in our DFT code, with a search for lower electronic states, 3 runs (155 to 202 atoms): 77 to 91 s each on one H100.", "search for a molecule's low forms with the learned potential OrbMol-v2, 4 runs (2 to 47 atoms): 16 to 507 s each on 8 vCPUs (AMD EPYC, Intel Xeon).", "r²SCAN+rVV10 relaxation of a molecule in our DFT code, with the learned potential OrbMol-v2 choosing the steps, 5 runs (2 to 47 atoms): 12 to 147 s each on 16 vCPUs (AMD EPYC, Intel Xeon).", "r²SCAN+rVV10 single point of a molecule in our DFT code, with a search for lower electronic states, 3 runs (2 to 16 atoms): 32 to 57 s each on 8 vCPUs (AMD EPYC).", "rev-vdW-DF2 single point of a molecule in our DFT code, with a search for lower electronic states, 3 runs (2 to 16 atoms): 18 to 33 s each on 8 vCPUs (AMD EPYC).", "RPBE single point of a molecule in our DFT code, with a search for lower electronic states, 3 runs (2 to 16 atoms): 9 to 18 s each on 8 vCPUs (AMD EPYC).", "HSE06-D3(BJ) single point of a molecule in our DFT code, with a search for lower electronic states, 2 runs (5 to 16 atoms): 11 to 19 s each on one H200.", "ωB97M-V single point of a molecule in our DFT code, with a search for lower electronic states (16 atoms): 20 s on one H200.", "HSE06-D3(BJ) single point of a molecule in our DFT code, with a search for lower electronic states (2 atoms): 19 s on 8 vCPUs (AMD EPYC).", "ωB97M-V single point of a molecule in our DFT code, with a search for lower electronic states (2 atoms): 66 s on 8 vCPUs (AMD EPYC).", "r²SCAN+rVV10 single point of a molecule in our DFT code, with a search for lower electronic states, 2 runs (47 atoms): 173 to 187 s each on 16 vCPUs (AMD EPYC).", "rev-vdW-DF2 single point of a molecule in our DFT code, with a search for lower electronic states (47 atoms): 206 s on 16 vCPUs (Intel Xeon).", "RPBE single point of a molecule in our DFT code, with a search for lower electronic states (47 atoms): 95 s on 16 vCPUs (Intel Xeon).", "HSE06-D3(BJ) single point of a molecule in our DFT code, with a search for lower electronic states (47 atoms): 622 s on 16 vCPUs (Intel Xeon).", "a run of our DFT code that needed more memory (47 atoms): 288 s on 16 vCPUs (Intel Xeon).", "ωB97M-V single point of a molecule in our DFT code, with a search for lower electronic states (47 atoms): 356 s on 32 vCPUs (AMD EPYC).", "ωB97M-V single point of a molecule in our DFT code, with a search for lower electronic states (5 atoms): 17 s on one H100.", "r²SCAN+rVV10 single point of the bulk crystal in our DFT code, with a search for lower electronic states (30 atoms): 32 s on 16 vCPUs (AMD EPYC).", "rev-vdW-DF2 single point of the bulk crystal in our DFT code, with a search for lower electronic states (30 atoms): 13 s on 16 vCPUs (AMD EPYC).", "RPBE single point of the bulk crystal in our DFT code, with a search for lower electronic states (30 atoms): 12 s on 16 vCPUs (AMD EPYC).", "HSE06-D3(BJ) single point of the bulk crystal in our DFT code, with a search for lower electronic states (30 atoms): 26 s on one H200.", "ωB97M-V single point of the bulk crystal in our DFT code, with a search for lower electronic states (30 atoms): 43 s on one H200."]}